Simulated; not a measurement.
{"formula": "C9H10N3O9Sm", "space_group": "P-1", "property": "Bader charges", "method": {"name": "r²SCAN+rVV10, with Bader's analysis of the density", "program": "our DFT code", "known_error": "In our tests on ten compounds of lanthanides with 4f in the core, our DFT code's charge on the lanthanide was 0.03 to 0.08 e higher than VASP's, and no other element's differed by more."}, "notes": ["Sites are numbered by element in the order of the structure's list, and are given only where an element's atoms differ by 0.05 e or more.", "A Bader charge is not an oxidation state: in a salt it's usually smaller, and in an alloy it also counts how the atoms share the space.", "Our own script averages the atoms' charges, and gives any maximum of the density on a bond between two like atoms of a non-metal or metalloid to those atoms.", "The remaining notes are on the crystal's structure and ground state.", "Sm is calculated as trivalent, with its 4f electrons held in the core, so their moment and levels are left out. Its PAW file is pslibrary's, regenerated with an added f projector that was set by agreement with VASP.", "Sm's empty 4f level may really lie below the conduction band, and narrow the gap.", "The gap in r²SCAN+rVV10 is usually too narrow, unless a real 4f level lies inside it."], "structure": {"cell": {"a": 8.037, "b": 9.091, "c": 10.042, "alpha": 66.13, "beta": 73.1, "gamma": 81.78}, "sites": [["Sm", "2i", 0.1172, 0.4494, 0.1985], ["C", "2i", 0.0261, 0.5894, 0.4567], ["C", "2i", 0.0708, 0.7858, 0.8746], ["C", "2i", 0.185, 0.9197, 0.836], ["C", "2i", 0.2237, 0.9495, 0.9518], ["C", "2i", 0.2548, 1.01, 0.6848], ["C", "2i", 0.3329, 0.0701, 0.9201], ["C", "2i", 0.3704, 0.128, 0.6521], ["C", "2i", 0.4092, 0.1564, 0.7673], ["C", "2i", 0.4804, 0.4598, 0.9516], ["O", "2i", -0.0004, 0.7897, 0.7759], ["O", "2i", 0.0086, 0.3237, 0.4676], ["O", "2i", 0.0495, 0.6708, 0.0013], ["O", "2i", 0.0996, 0.6326, 0.3195], ["O", "2i", 0.1816, 0.9603, 0.3761], ["O", "2i", 0.1958, 0.4978, 0.7311], ["O", "2i", 0.3249, 0.431, 0.9728], ["O", "2i", 0.3401, 0.2389, 0.2814], ["O", "2i", 0.3923, 0.5701, 0.1417], ["N", "2i", 0.442, 0.6831, 0.4569], ["N", "2i", 0.4653, 0.2309, 0.5167], ["N", "2i", 0.4738, 0.7253, 0.3078], ["H", "2i", 0.09, 0.0301, 0.3344], ["H", "2i", 0.1279, 0.8566, 0.4378], ["H", "2i", 0.1637, 0.8761, 0.0682], ["H", "2i", 0.2243, 0.9867, 0.597], ["H", "2i", 0.254, 0.4598, 0.8127], ["H", "2i", 0.2779, 0.5609, 0.6376], ["H", "2i", 0.3037, 0.1271, 0.3226], ["H", "2i", 0.3585, 0.0954, 1.0087], ["H", "2i", 0.3987, 0.2449, 0.3527], ["H", "2i", 0.4152, 0.6688, 0.2639]], "relaxed_in": "r²SCAN+rVV10", "starting_structure": "a measured one from the Crystallography Open Database"}, "values": {"mean_charges_e": {"Sm": 2.34, "C": 0.68, "O": -1.28, "N": -0.53, "H": 0.47}, "charges_of_unlike_sites_e": {"C1": 1.75, "C2": 1.7, "C3": -0.01, "C4": -0.02, "C5": 0.0, "C6": 0.02, "C7": 0.44, "C8": 0.44, "C9": 1.76, "N1": -0.1, "N2": -0.65, "N3": -0.85, "H1": 0.62, "H2": 0.62, "H3": 0.11, "H4": 0.13, "H5": 0.64, "H6": 0.63, "H7": 0.64, "H8": 0.1, "H9": 0.63, "H10": 0.55}, "mean_basin_volumes_Å3": {"Sm": 14.7, "C": 8.9, "O": 16.7, "N": 13.5, "H": 3.3}}, "ground_state": {"method": "r²SCAN+rVV10", "program": "our DFT code", "energy_above_hull_meV_per_atom": 159, "magnetic_order_without_4f_moments": "none"}, "notes_on_the_results": {"notes": ["The remaining notes are on the crystal's structure and ground state.", "Its volume ends 6% smaller than in the measured structure from which it began. The calculation leaves out thermal and zero-point expansion."]}, "run_times": {"this_property": ["Our DFT code, r²SCAN+rVV10 single point with Bader charges (64 atoms, 60 k-points): 58 s on 16 vCPUs (AMD EPYC)."]}}